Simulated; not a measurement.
{"formula": "Ti3NbV8", "space_group": "R3m", "property": "magnetic moments under pressure", "method": {"name": "r²SCAN, from cells of slightly less and more volume with the shape and atoms relaxed, at 0 K", "program": "dft", "known_error": "In our tests of r²SCAN on three strongly magnetic metals, the net moment's fall with pressure was within 12% of the measured one in two of them, but three times too small in YFe₂, and in 29 crystals whose d ln m/d ln V was 1 or more, another meta-GGA found no magnetic order in half, and typically differed by a factor of two in the rest."}, "notes": ["The remaining notes are on the crystal's structure and ground state.", "r²SCAN can give a metal moments that are too large, or that the real one lacks, and can choose the wrong order."], "caution": "Some of these results are doubtful; see the notes after them.", "structure": {"cell": {"a": 4.981, "c": 25.063}, "sites": [["Ti", "3a", 0, 0, 0], ["Ti", "3a", 0, 0, 0.1255], ["Ti", "3a", 0, 0, 0.5009], ["Nb", "3a", 0, 0, 0.6256], ["V", "3a", 0, 0, 0.3138], ["V", "3a", 0, 0, 0.813], ["V", "9b", 0.1677, 0.8323, 0.396], ["V", "9b", 0.1654, 0.8346, 0.8973]], "relaxed_in": "r²SCAN", "starting_structure": "a calculated one from the Alexandria database"}, "values": {"log_moment_slope_with_log_volume": null, "hydrostatic_bulk_modulus_GPa": null}, "ground_state": {"method": "r²SCAN", "program": "dft", "energy_above_hull_meV_per_atom": 90, "magnetic_order": "ferrimagnetic"}, "notes_on_the_results": {"notes": ["Under pressure the cell's shape doesn't follow smoothly, so the numbers that follow may be far off, and don't count as results. With 2% less and more volume (steps of 0.02 in ln V), and the shape and atoms relaxed, in the same magnetic order, the pressure changes by +2.73 and −2.63 GPa, which is a bulk modulus of 134 GPa. Each 1% of volume changes a by 0.34% and c by 0.32%. The integral of the spin density's size, which is 0.43 μB per atom, changes by −20.54% when squeezed and by +16.59% when stretched, so d ln m/d ln V is 9.28. The net moment changes by −0.004 and +0.260 μB per formula unit.", "Its elastic constants didn't settle whether the structure is mechanically stable, and these results are for it with its symmetry kept."]}, "run_times": {"this_property": ["r²SCAN relaxation in a fixed cell, 9 runs (12 atoms, 500 k-points, spin-polarised): from 86 s (2 steps) to 5.1 min (3 steps) on 16 vCPUs, summing to 22 min."]}}